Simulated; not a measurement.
{"formula": "BaAg2SiTe2Se2", "space_group": "C2", "property": "refractive index and optical absorption", "method": {"name": "r²SCAN+rVV10 by independent particles, moved to HSE06's gap, without excitons, local fields, phonons or spin–orbit coupling", "program": "dft", "known_error": "In our tests on 54 crystals with direct gaps over 1.2 eV, it missed the refractive index measured below the gap by 3% on average, while Abbe numbers were about a quarter too high, and absorption near the edge was often only half the measured."}, "notes": ["If p, d or f levels of Te form a band edge, spin–orbit coupling mixes them, which can brighten a weak or forbidden transition, though not one that parity forbids, and can shrink the spread between polarisations.", "The onsets share the error of HSE06's gap. In our tests on 80 compounds of Cu or Ag, HSE06 missed the measured gap by 0.35 eV on average, and was usually too narrow.", "Coordinates of k are in the reciprocal axes of the conventional cell.", "The remaining notes are on the crystal's structure and ground state.", "r²SCAN+rVV10 puts Cu's and Ag's filled d levels too high, so such a compound's gap is typically 0.6 to 1.1 eV too narrow, and can close."], "caution": "Some of these results are doubtful; see the notes after them.", "structure": {"cell": {"a": 10.027, "b": 8.425, "c": 7.299, "beta": 132.49}, "sites": [["Ag", "2a", 0, 0, 0], ["Ag", "2a", 0, 0.3561, 0], ["Ba", "2b", 0, 0.6536, 0.5], ["Si", "2b", 0, 0.1374, 0.5], ["Te", "4c", 0.2028, 0.3061, 0.8869], ["Se", "4c", 0.1829, -0.0114, 0.4885]], "relaxed_in": "r²SCAN+rVV10", "starting_structure": "a calculated one from the Open Quantum Materials Database"}, "values": {"refractive_index_at_long_wavelengths": 2.74, "electronic_permittivity": 7.52, "refractive_index_at_589_nm": 3.08, "refractive_index_at_589_nm_by_polarisation": {"along b": 2.91, "at 27° from a": 3.07, "at 15° from c": 3.25}, "birefringence_at_long_wavelengths": 0.211, "birefringence_at_589_nm": 0.341, "abbe_number": null, "onset_of_direct_absorption_at_1_per_μm_eV": 2.07, "onset_above_band_gap_eV": 1.15, "onset_of_direct_absorption_at_10_per_μm_eV": 2.8, "direct_absorption_at_589_nm_per_μm": 1.1, "efficiency_of_an_ideal_solar_cell_0.5_μm_thick_by_direct_absorption_percent": 11.6}, "ground_state": {"method": "r²SCAN+rVV10", "program": "dft", "energy_above_hull_meV_per_atom": 39, "magnetic_order": "none"}, "notes_on_the_results": {"notes": ["Every transition is moved up by 0.43 eV, which makes the least direct gap 0.92 eV, as in HSE06. That is also its band gap.", "The transition across r²SCAN+rVV10's least direct gap, at the zone-boundary point k = (0, 1, 0), is weak: its Kane energy 2|p|²/m is 0.04 eV, as a mean over polarisations. The first transition at that point whose mean Kane energy is 1 eV or more lies 1.91 eV higher.", "Direct absorption that is under 1 per μm, but can still matter in a thick piece, begins at the least direct gap of 0.92 eV.", "Some polarisation reaches 1 per μm at 1.84 eV, and at 2.39 eV all of them do, a spread of 0.56 eV. The first polarisation lies at 19° from c and the last at 25° from a, 88° apart.", "Up to 8 eV, the mean ε₂, smoothed, has peaks of 11 at 4.2 eV and 10 at 5.4 eV.", "Light of 589 nm lies above the direct gap, so the index there is the real part of a complex one, which we haven't tested and which can change fast with the wavelength. The mean index rises by 0.3335 from 656 to 486 nm, for an Abbe number of 6.2, which doesn't count, since the crystal absorbs at or near those wavelengths.", "Sunlight (AM1.5G) offers 52.0 mA/cm² above the band gap of 0.92 eV, of which a film 500 nm thick on a mirror, with no reflection at its front, absorbs 20.6. With only the radiative loss of a perfect absorber with that gap, a film's efficiency would be 11.6%."]}, "run_times": {"this_property": ["HSE06 single point with band energies (8 atoms, 4×4×4 k-mesh, bands at 1 k-point): 41 s on 16 vCPUs (AMD EPYC).", "HSE06 single point (8 atoms, 4×4×4 k-mesh): 81 s on 16 vCPUs (AMD EPYC).", "r²SCAN+rVV10 single point with independent-particle optics, 2 runs (8 atoms, 150 k-points): 48 s (1 k-point for the optics, 16 empty bands) and 8.7 min (46 empty bands) on 4 vCPUs (AMD EPYC).", "Together these used 71 vCPU-minutes."]}}